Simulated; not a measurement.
{"formula": "RbLiScBr5", "space_group": "C2/c", "property": "effective masses", "method": {"name": "r²SCAN+rVV10 without spin–orbit coupling or phonons, as the bare bands' conductivity masses, averaged over each edge's carriers at 300 K", "program": "The DFT code and BoltzTraP2 26.3.1", "known_error": "We have no test on bands as narrow as its holes', whose masses depend strongly on the functional, and whose real carriers often hop as small polarons, while in our tests the electrons' masses of 12 semiconductors were 8% off HSE06's."}, "notes": ["A carrier's mass is the harmonic mean over directions.", "The distance to the next band is the least at one k-point, among the states within 0.1 eV of the edge.", "Coordinates of k are in the reciprocal axes of the conventional cell.", "The remaining notes are on the crystal's structure and ground state.", "The gap of a halide in r²SCAN+rVV10 is typically 25 to 35% too narrow, by our tests."], "caution": "Some of these results are doubtful; see the notes after them.", "structure": {"cell": {"a": 8.838, "b": 12.197, "c": 9.927, "beta": 109.83}, "sites": [["Rb", "4e", 0, 0.3528, 0.25], ["Li", "4e", 0, 0.6866, 0.25], ["Sc", "4a", 0, 0, 0], ["Br", "4e", 0, 0.0753, 0.25], ["Br", "8f", 0.1079, 0.1958, 0.5996], ["Br", "8f", 0.2007, 0.4293, 0.9475]], "relaxed_in": "r²SCAN+rVV10", "starting_structure": "a calculated one from the Alexandria database"}, "values": {"electron_mass_mₑ": 2.9, "electron_masses_by_direction_mₑ": {"at 2° from c": 1.1, "at 2° from the normal to the bc plane": 10, "along b": 30}, "electron_density_of_states_mass_mₑ": 4.2, "effective_density_of_conduction_states_at_300_K_per_cm3": 2.2e+20, "conduction_bottom_at": "near k = (0, 0.22, 0)", "distance_to_the_next_conduction_band_eV": 0.06, "hole_mass_mₑ": 4.2, "hole_masses_by_direction_mₑ": {"along b": 3.3, "along a": 3.7, "normal to the ab plane": 7.1}, "hole_density_of_states_mass_mₑ": 5.9, "effective_density_of_valence_states_at_300_K_per_cm3": 3.6e+20, "valence_top_at": "near k = (0, 0.22, 0)", "distance_to_the_next_valence_band_eV": 0.01}, "ground_state": {"method": "r²SCAN+rVV10", "program": "dft", "energy_above_hull_meV_per_atom": 43, "magnetic_order": "none"}, "notes_on_the_results": {"notes": ["With spin–orbit coupling the conduction bottom is at Γ, so the electrons' masses may differ from these.", "With spin–orbit coupling the valence top is at Γ, so the holes' masses may differ from these."]}, "run_times": {"this_property": ["r²SCAN+rVV10 single point with band energies, 6 runs (16 atoms, 3×3×3 k-mesh): from 6 s (bands at 23 k-points) to 83 s (bands at 258 k-points) on 16 vCPUs, summing to 2.9 min.", "r²SCAN+rVV10 single point with band energies (16 atoms, 3×3×3 k-mesh, bands at 1 k-point): 14 s on 4 vCPUs (Intel Xeon).", "BoltzTraP2, band interpolation and Boltzmann transport (16 atoms, 14 bands, 549 irreducible k-points): 27 s on 4 vCPUs (Intel Xeon).", "Together these used 49 vCPU-minutes."]}}